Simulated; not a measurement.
{"material": "GaN with Sc on 33.3% of the cation sites, as a (0001) film at -1% biaxial strain", "series": ["GaN with n Sc on cation sites, in a cell of 48 formula units, as a film at -1% strain: the number n changes", "GaN with 16 Sc on cation sites, in a cell of 48 formula units, as a film: the strain changes", "GaN with 16 X on cation sites, in a cell of 48 formula units, as a film at -1% strain: the element X changes"], "method": "Plane-wave PAW DFT in our DFT code, with static nuclei, in a neutral periodic cell of 48 formula units, Ga32Sc16N48. Structures were searched with the learned potential PET-MAD, which also proposed the steps, and relaxed on r²SCAN+rVV10's forces at the k-point (¼, ¼, ¼). Values in r²SCAN, PBEsol and LDA are each relaxed again in that functional, on its own lattice, and HSE06's are single points on the r²SCAN+rVV10 structures. Energies, gaps and charges are taken on four k-points that include Γ, after a search for lower electronic states, which also tries spin in the main method, and in the others if the gap is narrow. A gap is between the last filled and the first empty level there, a defect's included. The smooth cutoff is centred at 570 eV, or 510 eV in HSE06. The film is a bulk cell with no surfaces, whose plane is held at this strain from the same composition's stress-free wurtzite phase (positive is tensile). Its height is free. The cations are in one fixed quasi-random arrangement. Coordinations are Hoppe's effective ones, with their weighted bond lengths. The dopants' and vacancies' sites aren't searched again in the reversed state, so it can differ in energy. Uniform reversal is a climbing elastic band on which the columns of atoms along c are held in step. The atoms are otherwise free. A barrier is its top over the starting state. That top wasn't tested for a second unstable direction, so a lower way may lie beside it. The polarisation is half the charge that a reversal moves along c, by Berry phases. Those phases, and the images' and the reversed state's energies, are at (¼, ¼, ¼). The steepest slope is the field along c at which the band's own path would run downhill throughout. Nothing is relaxed in a field, so it only estimates the intrinsic coercive field. Real films switch by nuclei and moving walls, at lower fields. The free path holds no atoms, and its barrier depends on the cell's size. It was searched with PET-MAD, on which its way between the saddles rests. The other methods have only the saddle that is highest in the main one.", "known_errors": ["The checks against measurements give mean differences, for r²SCAN+rVV10 unless another method is named. Our marks were set beforehand. A value's is in brackets, and changes between compositions or stresses have to be within 50% of their size, with 80% going the right way.", "The polarisation, against the remanent one of AlScN, AlBN, AlYN, AlGdN, GaScN and ZnMgO films: 7% off on 15 values (mark 10%); the changes are 37% off; 6 of 6 go the right way. This met our marks.", "The steepest slope of a uniform reversal's energy against its polarisation, in stress-free cells, against alloy films' coercive fields: 4.0 times as large on 9 values (mark 50%). This missed our marks. In clamped AlScN it's 6 times. Films switch by nuclei and moving walls.", "That slope's relative changes, against those of coercive fields: the changes are 39% off; 12 of 14 go the right way. This met our marks.", "Barriers have no measured values. Other dopants weren't checked, nor the effects of vacancies.", "VASP's r²SCAN+rVV10 differs by 1% on 6 barriers (of 228 meV per formula unit on average).", "In undoped crystals, on 24 barriers (of 409 meV per formula unit on average), the differences from the RPA are 3% for r²SCAN+rVV10, 4% for r²SCAN, 8% for PBEsol, 4% for LDA and 2% for HSE06.", "The free path is searched twice, the second time harder, and the lower sound one is kept. ", "Our DFT code warns that the Berry phases' mesh is coarse, but 2×2×4 k-points changed 7 polarisations by 0.2% at most.", "Another quasi-random arrangement of the dopants changed 12 uniform barriers by 4% on average, and 19 meV per formula unit at most."], "starting_state": {"r²SCAN+rVV10": {"a_A": 3.266, "c_A": 5.245, "c_over_a": 1.606, "mean_u": 0.3818, "least_and_most_buckling_of_a_column_A": [0.5, 0.68], "volume_per_cation_site_A3": 24.23, "by_element": {"Ga": {"coordination": 4.0, "bond_A": 1.952, "bader_charge_e": 1.65}, "Sc": {"coordination": 4.0, "bond_A": 2.068, "bader_charge_e": 1.89}, "N": {"coordination": 3.9, "bond_A": 1.983, "bader_charge_e": -1.73}}, "mean_stress_in_the_plane_GPa": -3.1}, "gap_eV": {"r²SCAN+rVV10": 3.07, "HSE06": 3.89}}, "uniform_reversal": {"by the layered hexagonal structure": {"motion": "Each buckled layer flattens, and buckles the other way.", "barrier_meV_per_formula_unit": {"r²SCAN+rVV10": 380.7, "r²SCAN": 381.8, "PBEsol": 359.6, "LDA": 372.1, "HSE06": 387.6}, "polarisation_uC_per_cm2": {"r²SCAN+rVV10": 121.7, "r²SCAN": 121.6, "PBEsol": 121.9, "LDA": 124.0}, "steepest_slope_as_a_field_there_and_back_MV_per_cm": {"r²SCAN+rVV10": [29.3, 29.3], "r²SCAN": [29.3, 29.3], "PBEsol": [27.4, 27.4], "LDA": [28.5, 28.5]}, "reversed_state's_energy_meV_per_formula_unit": {"r²SCAN+rVV10": 0.6, "r²SCAN": 0.7, "PBEsol": 0.5, "LDA": 0.6}, "r²SCAN+rVV10": {"anions'_mean_travel_against_the_cations_A": 1.24, "effective_charge_of_an_anion_over_that_travel_e": -2.97, "images": {"charge_switched_uC_per_cm2": [0.0, 5.0, 14.2, 29.2, 52.1, 82.4, 121.9, 161.0, 191.9, 214.0, 229.2, 238.5, 243.5], "energy_meV_per_formula_unit": [0.0, 11.1, 42.1, 97.1, 196.1, 315.5, 380.6, 316.7, 195.3, 99.7, 43.9, 12.0, 0.6], "largest_force_left_eV_per_A": 0.03}}, "top": {"r²SCAN+rVV10": {"a_A": 3.266, "c_A": 4.921, "c_over_a": 1.507, "mean_u": 0.5002, "least_and_most_buckling_of_a_column_A": [-0.01, 0.0], "volume_per_cation_site_A3": 22.73, "by_element": {"Ga": {"coordination": 3.1, "bond_A": 1.848, "bader_charge_e": 1.68}, "Sc": {"coordination": 3.9, "bond_A": 2.027, "bader_charge_e": 1.87}, "N": {"coordination": 3.1, "bond_A": 1.892, "bader_charge_e": -1.74}}, "mean_stress_in_the_plane_GPa": -25.7}, "gap_eV": {"r²SCAN+rVV10": 2.61, "HSE06": 3.37}}}}, "lowest_free_path_found": {"search": "PET-MAD relaxed 10 paths, towards 1 reversed state. The one that was kept, by its r²SCAN+rVV10 top, began as the route by the layered hexagonal structure, taken by single columns. It has 22 high summits in PET-MAD, of which r²SCAN+rVV10 refined 1.", "barrier_meV_per_formula_unit": {"r²SCAN+rVV10": 90.3, "r²SCAN": 84.9, "PBEsol": 84.1, "LDA": 89.5, "HSE06": 82.2}, "r²SCAN+rVV10": {"barrier_eV_per_cell": 4.33, "barrier_over_the_lowest_uniform_one": 0.24, "columns_at_the_top": {"under a fifth of the way": 8, "on their way": 1, "over four fifths of the way": 15}}, "top": {"r²SCAN+rVV10": {"a_A": 3.266, "c_A": 5.341, "c_over_a": 1.635, "mean_u": 0.536, "least_and_most_buckling_of_a_column_A": [-0.73, 0.7], "volume_per_cation_site_A3": 24.67, "by_element": {"Ga": {"coordination": 3.9, "bond_A": 1.942, "bader_charge_e": 1.65}, "Sc": {"coordination": 4.0, "bond_A": 2.066, "bader_charge_e": 1.89}, "N": {"coordination": 3.8, "bond_A": 1.975, "bader_charge_e": -1.73}}, "mean_stress_in_the_plane_GPa": -4.1}, "gap_eV": {"r²SCAN+rVV10": 2.63, "HSE06": 3.44}}}, "changes": {"from": "GaN with Sc on 33.3% of the cation sites, as a (0001) film at 0% biaxial strain", "the barrier to uniform reversal by the layered hexagonal structure, in meV per formula unit": {"r²SCAN+rVV10": 60.9, "r²SCAN": 57.5, "PBEsol": 59.5, "LDA": 63.6, "HSE06": 58.5, "methods_agree_on_the_sign": "yes"}, "the barrier on the lowest free path found, in meV per formula unit": {"r²SCAN+rVV10": 2.7, "r²SCAN": 1.5, "PBEsol": 2.3, "LDA": 2.6, "HSE06": 0.4, "methods_agree_on_the_sign": "too close to tell"}, "the polarisation that reverses by the layered hexagonal structure, in μC/cm²": {"r²SCAN+rVV10": 5.2, "r²SCAN": 5.0, "PBEsol": 5.1, "LDA": 5.4, "methods_agree_on_the_sign": "yes"}}, "r²SCAN+rVV10_structure_at_the_top_by_the_layered_hexagonal_structure": {"cell_A": [[9.798, 0.0, 0.0], [0.0, 11.314, 0.0], [0.0, 0.0, 9.842]], "fractional_positions": {"Ga": "0.0026 0.0175 0.9675; 0.1642 0.2522 0.9620; 0.0002 0.1614 0.2337; 0.9915 0.0026 0.4727; 0.1606 0.2504 0.4770; 0.9909 0.1716 0.7061; 0.1572 0.4192 0.7144; 0.0002 0.6751 0.2081; 0.1639 0.9225 0.2280; 0.9896 0.4996 0.4633; 0.9963 0.6676 0.7302; 0.1616 0.9209 0.7129; 0.3319 0.1639 0.2164; 0.4977 0.4032 0.2270; 0.5077 0.2453 0.4826; 0.3350 0.4966 0.9709; 0.5021 0.7383 0.9727; 0.5026 0.9194 0.2182; 0.5080 0.7497 0.4683; 0.5068 0.9132 0.7210; 0.8360 0.2515 0.9805; 0.6661 0.1609 0.2067; 0.6729 0.9977 0.4718; 0.8268 0.2475 0.4604; 0.6741 0.1643 0.7360; 0.8356 0.4164 0.7210; 0.6635 0.4985 0.9794; 0.8371 0.9224 0.2070; 0.6704 0.4992 0.4645; 0.8306 0.7520 0.4679; 0.6784 0.6700 0.7213; 0.8384 0.9207 0.7327", "Sc": "0.1635 0.4103 0.2251; 0.9996 0.4962 0.9730; 0.1681 0.7573 0.9689; 0.1571 0.7519 0.4714; 0.3329 0.9974 0.9684; 0.5001 0.2536 0.9655; 0.3391 0.0020 0.4705; 0.3281 0.1688 0.7205; 0.5099 0.4187 0.7169; 0.3357 0.6642 0.2251; 0.3339 0.4917 0.4723; 0.3366 0.6682 0.7163; 0.6670 0.9970 0.9680; 0.8293 0.4120 0.2216; 0.8329 0.7552 0.9708; 0.6687 0.6663 0.2225", "N": "0.9993 0.0007 0.2258; 0.1664 0.2343 0.2287; 0.9940 0.1675 0.4737; 0.1479 0.4137 0.4524; 0.9997 0.0070 0.7148; 0.1498 0.2581 0.7108; 0.9998 0.1784 0.9664; 0.1788 0.4120 0.9879; 0.9965 0.5135 0.2028; 0.1622 0.7582 0.2225; 0.9844 0.6601 0.4790; 0.1569 0.9267 0.4671; 0.9969 0.5014 0.7344; 0.1577 0.7562 0.7177; 0.0025 0.6675 0.9601; 0.1545 0.9286 0.9742; 0.3358 0.0002 0.2233; 0.4978 0.2413 0.2078; 0.3342 0.1795 0.4884; 0.5158 0.4076 0.4915; 0.3357 0.9889 0.7167; 0.5115 0.2433 0.7396; 0.3226 0.1699 0.9488; 0.4997 0.4267 0.9517; 0.3425 0.4888 0.2452; 0.4998 0.7600 0.2261; 0.3406 0.6712 0.4716; 0.5144 0.9127 0.4747; 0.3220 0.4931 0.6981; 0.5166 0.7495 0.7150; 0.3384 0.6579 0.9694; 0.4986 0.8983 0.9649; 0.6676 0.9972 0.2077; 0.8330 0.2354 0.2285; 0.6659 0.1601 0.4649; 0.8315 0.4127 0.4562; 0.6704 0.0001 0.7324; 0.8288 0.2540 0.7125; 0.6771 0.1700 0.9778; 0.8210 0.4121 0.9868; 0.6513 0.4905 0.2280; 0.8414 0.7605 0.2054; 0.6711 0.6647 0.4549; 0.8332 0.9145 0.4745; 0.6846 0.5100 0.7157; 0.8362 0.7563 0.7338; 0.6632 0.6590 0.9887; 0.8486 0.9292 0.9656"}}, "run_times": ["one route's r²SCAN+rVV10 relaxations and elastic bands in our DFT code, with starts and steps from PET-MAD (96 atoms): 579 s on 8 vCPUs (Intel Xeon).", "a search for paths with PET-MAD, and its r²SCAN+rVV10 saddles in our DFT code, 2 runs (96 atoms): 4,182 to 8,055 s each on 8 vCPUs (AMD EPYC).", "r²SCAN+rVV10 single points in our DFT code, with a search for lower electronic states and Bader charges (96 atoms): 1,061 s on 8 vCPUs (Intel Xeon).", "the phases, bands and saddle relaxed again in r²SCAN, in our DFT code, with steps from PET-MAD (96 atoms): 546 s on 8 vCPUs (AMD EPYC).", "r²SCAN single points in our DFT code, with a search for lower electronic states (96 atoms): 352 s on 8 vCPUs (Intel Xeon).", "the phases, bands and saddle relaxed again in PBEsol, in our DFT code, with steps from PET-MAD (96 atoms): 419 s on 8 vCPUs (Intel Xeon).", "PBEsol single points in our DFT code, with a search for lower electronic states (96 atoms): 81 s on 8 vCPUs (Intel Xeon).", "the phases, bands and saddle relaxed again in LDA, in our DFT code, with steps from PET-MAD (96 atoms): 477 s on 8 vCPUs (Intel Xeon).", "LDA single points in our DFT code, with a search for lower electronic states (96 atoms): 66 s on 8 vCPUs (AMD EPYC).", "HSE06 single points in our DFT code, with a search for lower electronic states (96 atoms): 995 s on 16 vCPUs (Intel Xeon).", "r²SCAN+rVV10 single points in our DFT code, with a search for lower electronic states and Berry phases (96 atoms): 1,556 s on 8 vCPUs (Intel Xeon).", "r²SCAN single points in our DFT code, with a search for lower electronic states and Berry phases (96 atoms): 641 s on 8 vCPUs (AMD EPYC).", "PBEsol single points in our DFT code, with a search for lower electronic states and Berry phases (96 atoms): 521 s on 8 vCPUs (Intel Xeon).", "LDA single points in our DFT code, with a search for lower electronic states and Berry phases (96 atoms): 162 s on 8 vCPUs (Intel Xeon)."]}